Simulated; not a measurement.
{"formula": "Zr3Al", "space_group": "Pm-3m", "property": "electric field gradients and quadrupole couplings", "method": {"name": "r²SCAN", "program": "dft", "known_error": "In our tests on 74 crystals, 83 quadrupole couplings of various elements lay typically 10% from the measured ones, and within 25% four times in five, though small ones can be far off."}, "notes": ["The gradients are for atoms at rest. Vzz is the tensor's principal value of largest size. A coupling is the size of eQVzz/h, for the isotope's tabulated quadrupole moment Q (Stone, IAEA, INDC(NDS)-0833, 2021)."], "caution": "Some of these results are doubtful; see the notes after them.", "values": {"sites": {"Zr": {"Vzz_1e21_V_per_m2": 0.51, "asymmetry": 0.0, "Vzz_axis": "along ⟨100⟩", "isotope": "91Zr", "quadrupole_coupling_size_MHz": 2.15, "highest_NQR_line_MHz": 0.645}, "Al": {"Vzz_1e21_V_per_m2": 0.0}}}, "structure": {"cell": {"a": 4.377}, "sites": [["Zr", "3c", 0, 0.5, 0.5], ["Al", "1a", 0, 0, 0]], "relaxed_in": "r²SCAN", "starting_structure": "a calculated one from the Materials Project"}, "ground_state": {"method": "r²SCAN", "program": "dft", "energy_above_hull_meV_per_atom": 0, "magnetic_order": "none"}, "notes_on_the_results": {"notes": ["At Zr, a coarser mesh of k-points changes the gradient by 8%.", "The remaining notes are on the crystal's structure and ground state.", "Learned potentials relaxed some other structures of this formula and put them higher, and DFT didn't calculate them, so one may still be lower."]}, "run_times": {"this_property": ["r²SCAN single point with electric field gradients, 2 runs (4 atoms): 7 s (4,394 k-points) and 9 s (11,664 k-points) on 4 vCPUs."]}}